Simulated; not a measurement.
{"formula": "DyAlGe", "space_group": "Cmcm", "property": "Seebeck coefficient against doping and temperature", "of": {"carriers": "electrons"}, "method": {"name": "Boltzmann equation at a constant relaxation time, on r²SCAN's bands with spin–orbit coupling", "program": "VASP 6.6.1 and BoltzTraP2 26.3.1", "known_error": "In our tests on six undoped semimetals at 300 K, it had the wrong sign in four, and missed the measured coefficients by 9 to 177 μV/K. In later tests with our DFT code on ScAs and WSi₂, whose bands overlap by over 1 eV, it had the right signs, and missed their small coefficients by up to 7 μV/K. Our only test on a doped crystal whose bands overlap by over 0.1 eV in r²SCAN was Cu₃SbSe₄, which is really a semiconductor, and there it missed measured coefficients by up to 340 μV/K."}, "notes": ["The bands are VASP's, with its own PAW files, since our DFT code can't give spin–orbit coupling with the PAW files that we made to hold 4f in the core. So their gap without the coupling can differ from the ground state's.", "Each mass is that of one parabolic band with as many electrons and the same conductivity or Seebeck coefficient. Those are of the electrons alone, and count the undoped crystal's own among them.", "The values without an axis are for grains of all orientations side by side.", "While one sign of carrier conducts, the coefficient depends on how the relaxation time changes with energy, and not on its length. The second set of values has scattering in proportion to the density of states, which in doped crystals missed measurements by more, nearly always falling short, and sometimes had the wrong sign. Among undoped semimetals it had the measured sign in CoSi, NbP, NbAs, TaAs and ScAs, but on r²SCAN's bands not in Fe₂VAl.", "Doping only moves the Fermi level in the static crystal's bands, which is crude at 10²¹ per cm³. Phonon drag and polarons are left out, and whether the crystal can be so doped or so heated isn't calculated.", "The remaining notes are on the crystal's structure and ground state.", "Dy is calculated as trivalent, with its 4f electrons held in the core, so their moment and levels are left out. Its PAW file is pslibrary's, regenerated with an added f projector that was set by agreement with VASP."], "caution": "Some of these results are doubtful; see the notes after them.", "structure": {"cell": {"a": 4.031, "b": 10.427, "c": 5.734}, "sites": [["Dy", "4c", 0, 0.3106, 0.25], ["Al", "4a", 0, 0, 0], ["Ge", "4c", 0, 0.6061, 0.25]], "relaxed_in": "r²SCAN", "starting_structure": "a calculated one from the Materials Project"}, "values": {"seebeck_coefficient_microvolt_per_K": null}, "ground_state": {"method": "r²SCAN", "program": "our DFT code", "energy_above_hull_meV_per_atom": 0, "magnetic_order_without_4f_moments": "none"}, "notes_on_the_results": {"notes": ["The interpolation misses further points by about 16 meV, which is more than our check allows. So the figures are only a guide, and aren't counted as this crystal's values.", "The undoped crystal's own electrons and holes change the coefficient by 10 μV/K or more up to 10²¹ per cm³ at 300 K, up to 10²¹ at 600 K and up to 10²¹ at 900 K, and the second set's often at heavier doping and lower temperature too. Those values, of which some even have their sign reversed, hang on the overlap, and on giving electrons and holes the same relaxation time. r²SCAN can close a real gap.", "The bands have an overlap of 1.81 eV, against an overlap of 1.74 eV without spin–orbit coupling. A narrow gap or an overlap can change much with the method, and these results with it. The 4f electrons of Dy are held in the core. That leaves out their moments, which would scatter the carriers, and their levels, which may lie in the gap and trap them.", "Within 0.3 eV of their bottom, the conduction bands have minima at a point near k = (0.44, 0, 0.17) (4 valleys) and at a point near k = (0.44, 0.21, 0.17) (8 valleys, 0.02 eV higher). Here k is in the reciprocal axes of the conventional cell. Valleys with a barrier of under 15 meV between them count as one.", "BoltzTraP2 interpolated the bands from 842 k-points that symmetry leaves distinct, and misses further points in and around the overlap by about 16 meV.", "If the real crystal has a gap, even HSE06 may leave it too narrow or closed, since the structure was relaxed without one, which can move the bonds that set it.", "The undoped values hang on the overlap, and the coefficient above all on the assumption that electrons and holes have the same relaxation time. At 300, 600 and 900 K the two sets disagree even in its sign, so the bands alone don't settle it.", "No doping that was calculated gives the coefficient the carriers' own sign, so they have no power factor.", "The remaining notes are on the crystal's structure and ground state.", "Learned potentials relaxed some other structures of this formula and put them higher, and DFT didn't calculate them, so one may still be lower."]}, "run_times": {"this_property": ["VASP, r²SCAN single point, 2 runs (6 atoms): 34 s (48 k-points, light settings) and 2.5 min (384 k-points) on 4 vCPUs (AMD EPYC).", "VASP, r²SCAN single point with band energies (6 atoms, 384 k-points, bands at 190 k-points): 2.4 min on 16 vCPUs (Intel Xeon).", "VASP, r²SCAN+SOC single point with band energies, 4 runs (6 atoms, 400 k-points): from 15 min (bands at 70 k-points) to 31 min (bands at 260 k-points) on 16 vCPUs, summing to 98 min.", "BoltzTraP2, band interpolation and Boltzmann transport (6 atoms, 9 bands, 842 irreducible k-points): 47 s on 4 vCPUs (AMD EPYC).", "BoltzTraP2, band interpolation and search for valleys (6 atoms, 9 bands, 842 irreducible k-points): 40 s on 4 vCPUs (AMD EPYC).", "Together these used 27 vCPU-hours."]}}